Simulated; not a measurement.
{"formula": "La4AuO4I3", "space_group": "Amm2", "property": "spin–orbit splittings at the band edges", "method": {"name": "r²SCAN with spin–orbit coupling", "program": "dft", "known_error": "In our tests on 11 semiconductors with no atom heavier than tellurium, r²SCAN's split-off energies were typically 5% under the measured ones (in Carrier and Wei, arXiv:cond-mat/0403409), while its gaps are usually too narrow, and its spin splittings have had only one test against measurement (Sakano et al., arXiv:1205.3005)."}, "notes": ["The bands, and so the gap, were made self-consistent with spin–orbit coupling, with no atom moved.", "Coordinates of k are in the reciprocal axes of the conventional cell.", "The remaining notes are on the crystal's structure and ground state.", "In our tests on compounds of Rh, Ir, Pd, Pt or Au with oxygen or a halogen, the gap in r²SCAN+rVV10 was typically 30 to 50% narrower than HSE06's, which may itself be too wide.", "With spin–orbit coupling a gap in r²SCAN+rVV10 is usually too narrow, so it needn't be nearer the real one than the gap without."], "values": {"r²SCAN_gap_without_the_coupling_eV": 2.91, "r²SCAN_gap_with_the_coupling_eV": 2.74, "valence_top_at": "near k = (0.04, 0.29, 0.96)", "conduction_bottom_at": "near k = (0.49, 0, 0)", "valence_spin_splitting_meV": 29, "conduction_spin_splitting_meV": 8, "conduction_spin_splitting_coefficient_α_eV_Å": 0.27}, "structure": {"cell": {"a": 4.148, "b": 8.301, "c": 16.846}, "sites": [["La", "2a", 0, 0, 0], ["La", "2a", 0, 0, 0.4945], ["La", "4e", 0.5, 0.2436, 0.6381], ["Au", "2a", 0, 0, 0.7369], ["O", "2b", 0.5, 0, 0.0691], ["O", "2b", 0.5, 0, 0.5626], ["O", "4d", 0, 0.2466, 0.5659], ["I", "2a", 0, 0, 0.2406], ["I", "4e", 0.5, 0.2379, 0.885]], "relaxed_in": "r²SCAN+rVV10", "starting_structure": "a calculated one, made by putting other elements into a structure from the Materials Project or the Crystallography Open Database and relaxing it with the learned potential PET-OMat"}, "ground_state": {"method": "r²SCAN+rVV10", "program": "dft", "energy_above_hull_meV_per_atom": 41, "magnetic_order": "none"}, "notes_on_the_results": {"notes": ["Without the coupling, neither edge is a threefold level that lies clear of the other bands, so no split-off energy is given.", "Spins at the valence edge: the band's two branches lie 29 meV apart. The edge is a valley away from the k-points at which time reversal makes them meet, so it has no linear coefficient. Of such points the band comes nearest to the edge at the zone-boundary point k = (0, 0.5, 0.5), 19 meV lower, near which its branches part by 2αk, with α of 0.14 eV Å roughly along [0 3 1], 0.10 along [1 0 0], and next to nothing at right angles to both.", "Spins at the conduction edge: the band's two branches lie 8.4 meV apart. The edge lies 0.016 Å⁻¹ from the zone-boundary point k = (0.5, 0, 0), where time reversal makes them meet, and 2.4 meV lower than the band there. Near that point they part by 2αk, with a linear coefficient α of 0.27 eV Å along [1 0 0], 0.06 along [0 1 0], and next to nothing at right angles to both. The spins keep mostly to one axis, along [0 1 0]. Their component along it makes up 95% of their squared length, with each direction of k weighted by its splitting squared. Rashba's pattern makes up 71% of the spins' squared length, with the same weights."]}, "run_times": {"this_property": ["r²SCAN single point, 2 runs (12 atoms): 18 s (32 k-points) and 32 s (168 k-points) on 4 vCPUs (Intel Xeon).", "r²SCAN single point with band energies, 2 runs (12 atoms, 32 k-points): 15 s (bands at 11 k-points) and 65 s (bands at 56 k-points) on 4 vCPUs (Intel Xeon).", "r²SCAN+SOC single point with band energies (12 atoms, 32 k-points, with a search for the band edges over many further k-points): 91 s on 16 vCPUs (Intel Xeon).", "Together these used 33 vCPU-minutes."]}}